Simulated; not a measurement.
{"formula": "YSc5Ir6", "space_group": "Cmmm", "property": "plasma frequency and Fermi velocity", "method": {"name": "r²SCAN", "program": "The DFT code and BoltzTraP2 26.3.1", "known_error": "In our tests on 28 metals, its plasma frequencies missed the measured ones by 13% in the median and were mostly too high, most of all in the magnets Fe and FeSn, at 1.7 and 2.6 times the measured."}, "notes": ["BoltzTraP2 interpolated the bands from 8961 irreducible k-points. The sums over the Fermi surface are at 300 K, without spin–orbit coupling. The plasma frequency is Drude's, unscreened. All electrons are taken to have one mean free path λ, which isn't calculated. Correlations that make electrons heavier are left out."], "values": {"plasma_frequency_eV": 4.28, "rms_fermi_velocity_1e5_m_per_s": 6.5, "resistivity_times_mean_free_path_1e-16_ohm_m2": 19.3, "lowest_plasma_frequency_eV": 3.62, "highest_plasma_frequency_eV": 5.31, "resistivity_times_mean_free_path_along_best_axis_1e-16_ohm_m2": 10.9, "resistivity_times_mean_free_path_along_worst_axis_1e-16_ohm_m2": 32.3}, "structure": {"cell": {"a": 4.548, "b": 13.655, "c": 6.624}, "sites": [["Y", "2a", 0, 0, 0], ["Sc", "2d", 0, 0, 0.5], ["Sc", "4i", 0, 0.3313, 0], ["Sc", "4j", 0, 0.3329, 0.5], ["Ir", "4l", 0, 0.5, 0.2607], ["Ir", "8n", 0, 0.1697, 0.2552]], "relaxed_in": "r²SCAN", "starting_structure": "a calculated one from the Alexandria database"}, "ground_state": {"method": "r²SCAN", "program": "dft", "energy_above_hull_meV_per_atom": 30, "magnetic_order": "none"}, "notes_on_the_results": {"notes": ["The plasma frequency is 5.31 eV along c, 3.70 along a and 3.62 along b, with a root mean square of 4.28. On their own k-mesh, these sums have 0.28 states per eV and atom at the Fermi level.", "The resistivity times λ is 10.9 × 10⁻¹⁶ Ω m² along c, 30.9 along a and 32.3 along b, with a harmonic mean of 19.3."]}, "run_times": {"this_property": ["r²SCAN single point with band energies, 23 runs (12 atoms, 192 k-points): from 9 s (bands at 320 k-points) to 49 s (bands at 803 k-points) on 16 vCPUs, summing to 10 min.", "BoltzTraP2, band interpolation and Boltzmann transport, 4 runs (12 atoms, 9 bands): from 8 s (430 irreducible k-points) to 12 s (1,134 irreducible k-points) on 4 vCPUs (AMD EPYC), summing to 38 s.", "BoltzTraP2, band interpolation and Boltzmann transport, 2 runs (12 atoms, 9 bands): 44 s (3,210 irreducible k-points) and 4.0 min (8,961 irreducible k-points) on 32 vCPUs.", "Together these used 5.3 vCPU-hours."]}}